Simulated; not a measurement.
{"formula": "Ca2Zn2P3", "space_group": "C2/m", "property": "band gap under pressure", "method": {"name": "r²SCAN, from cells of slightly less and more volume with the shape and atoms relaxed, at 0 K", "program": "dft", "known_error": "In our tests of r²SCAN on nine mostly stiff crystals without moments, the gap's dE/d ln V was on average 1.0 eV from the measured one and its dE/dP 7 meV per GPa, though a soft crystal's error per GPa can be many times that."}, "caution": "Some of these results are doubtful; see the notes after them.", "values": {"gap_slope_with_pressure_meV_per_GPa": -9.3, "gap_slope_with_log_volume_eV": 0.64, "least_direct_gap_slope_with_log_volume_eV": 0.6, "hydrostatic_bulk_modulus_GPa": 68.3}, "structure": {"cell": {"a": 15.193, "b": 4.037, "c": 11.211, "beta": 126.17}, "sites": [["Ca", "4i", 0.1105, 0, 0.4558], ["Ca", "4i", 0.2314, 0, 0.8328], ["Zn", "4i", 0.0904, 0, 0.1544], ["Zn", "4i", 0.4582, 0, 0.1863], ["P", "4i", 0.1159, 0, 0.9626], ["P", "4i", 0.3464, 0, 0.6977], ["P", "4i", 0.4259, 0, 0.3814]], "relaxed_in": "r²SCAN", "starting_structure": "a calculated one, made by putting other elements into a structure from the Materials Project or the Crystallography Open Database and relaxing it with the learned potential PET-OMat"}, "ground_state": {"method": "r²SCAN", "program": "dft", "energy_above_hull_meV_per_atom": 14, "band_gap_eV": 0.6, "magnetic_order": "none"}, "notes_on_the_results": {"notes": ["With 2% less and more volume (steps of 0.02 in ln V), and the shape and atoms relaxed, the pressure changes by +1.42 and −1.31 GPa, which is a bulk modulus of 68.3 GPa. Each 1% of volume changes a by 0.36%, b by 0.30% and c by 0.30%, and the angles too.", "The r²SCAN gap changes by −14 meV when squeezed and by +11 meV when stretched, so dE/d ln V is 0.64 eV and dE/dP is −9.3 meV per GPa.", "The least direct gap changes by −14 meV when squeezed and by +10 meV when stretched, so its dE/d ln V is 0.60 eV and its dE/dP is −8.8 meV per GPa.", "A slope of under 1 eV in the volume is within the method's error, so even its sign is unsure.", "The remaining notes are on the crystal's structure and ground state.", "At its size, the gap in r²SCAN is typically 20 to 40% too narrow, by our tests, and can be under half the real one."]}, "run_times": {"this_property": ["r²SCAN relaxation in a fixed cell, 7 runs (14 atoms, 144 k-points): from 13 s (2 steps) to 29 s (4 steps) on 16 vCPUs, summing to 2.5 min.", "r²SCAN single point with band energies, 3 runs (14 atoms, bands at 62 k-points): from 10 s (96 k-points) to 11 s (80 k-points) on 16 vCPUs (AMD EPYC), summing to 31 s.", "Together these used 49 vCPU-minutes."]}}